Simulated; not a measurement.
{"formula": "Y2Ti4Si3N3", "space_group": "C2/c", "property": "Bader charges", "method": {"name": "r²SCAN, with Bader's analysis of the density", "program": "our DFT code", "known_error": "In our tests on over 100 crystals, our DFT code's and VASP's mean charges of an element differed by 0.01 e in the median, and by about 0.3 e at most, in perchlorates, where our DFT code's match a calculation with all the electrons."}, "notes": ["A Bader charge is not an oxidation state: in a salt it's usually smaller, and in an alloy it also counts how the atoms share the space.", "Our own script averages the atoms' charges, and gives any maximum of the density on a bond between two like atoms of a non-metal or metalloid to those atoms.", "Electrons between the atoms, as in an electride, count as an atom's unless the density has a maximum there."], "values": {"mean_charges_e": {"Y": 1.63, "Ti": 1.48, "Si": -1.18, "N": -1.89}, "mean_basin_volumes_Å3": {"Y": 14.2, "Ti": 9.5, "Si": 21.1, "N": 12.2}}, "structure": {"cell": {"a": 9.357, "b": 5.399, "c": 13.549, "beta": 103.62}, "sites": [["Y", "8f", 0.0413, 0.0808, 0.8847], ["Ti", "8f", 0.1115, 0.4098, 0.0819], ["Ti", "8f", 0.2254, 0.4206, 0.4181], ["Si", "4e", 0, 0.4298, 0.25], ["Si", "8f", 0.2443, 0.1593, 0.2509], ["N", "4c", 0.25, 0.25, 0], ["N", "8f", 0.0865, 0.2596, 0.5]], "relaxed_in": "r²SCAN", "starting_structure": "a calculated one from the Open Quantum Materials Database"}, "ground_state": {"method": "r²SCAN", "program": "our DFT code", "energy_above_hull_meV_per_atom": 99, "magnetic_order": "none"}, "run_times": {"this_property": ["Our DFT code, r²SCAN single point with Bader charges (24 atoms, 288 k-points): 48 s on 16 vCPUs (Intel Xeon)."]}}